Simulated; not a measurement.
{"formula": "Cs4PtH6", "space_group": "Im-3m", "property": "electric field gradients and quadrupole couplings", "method": {"name": "r²SCAN+rVV10", "program": "dft", "known_error": "In our tests on 74 crystals, none a known magnet or with a U, 83 quadrupole couplings lay typically 10% from the measured ones, but small ones can be far off, and in four salts with nearly degenerate d orbitals Fe's Mössbauer splittings were mostly 1.6 to 3 times too large."}, "notes": ["The gradients are for atoms at rest. Vzz is the tensor's principal value of largest size. A coupling is the size of eQVzz/h, for the isotope's tabulated quadrupole moment Q (Stone, IAEA, INDC(NDS)-0833, 2021).", "Spin–orbit coupling is left out, which can move the gradients at and beside Pt. In our tests it moved some heavy elements' by next to nothing, and Bi's in Bi₂Se₃ by over half.", "The gradients are those of the magnetic state, whose order, uneven filling of the orbitals or slight distortion can give a site a gradient or an asymmetry that the structure's symmetry forbids. Where it makes a site's atoms differ, the largest is given. An NQR line leaves out the hyperfine field of that order, which would split it.", "Our tests had no ²H.", "The remaining notes are on the crystal's structure and ground state.", "r²SCAN+rVV10 can give a metal moments that are too large, or that the real one lacks, and can choose the wrong order."], "caution": "Some of these results are doubtful; see the notes after them.", "structure": {"cell": {"a": 8.827}, "sites": [["Cs", "8c", 0.25, 0.25, 0.25], ["Pt", "2a", 0, 0, 0], ["H", "12e", 0.1871, 0, 0]], "relaxed_in": "r²SCAN+rVV10", "starting_structure": "a calculated one, made by putting other elements into a structure from the Materials Project or the Crystallography Open Database and relaxing it with the learned potential PET-OMat"}, "values": {"sites": {"Cs": {"Vzz_1e21_V_per_m2": -16.6, "asymmetry": 0.0, "Vzz_axis": "along ⟨111⟩", "isotope": "133Cs", "quadrupole_coupling_size_MHz": 1.37, "highest_NQR_line_MHz": 0.294}, "Pt": {"Vzz_1e21_V_per_m2": 0.0}, "H": {"Vzz_1e21_V_per_m2": 1.19, "asymmetry": 0.0, "isotope": "2H", "quadrupole_coupling_size_MHz": 0.083, "highest_NQR_line_MHz": 0.062}}}, "ground_state": {"method": "r²SCAN+rVV10", "program": "dft", "energy_above_hull_meV_per_atom": 73, "magnetic_order": "ferromagnetic"}, "notes_on_the_results": {"notes": ["Among the atoms of Cs, Vzz lies along 4 different directions.", "At H, a coarser mesh of k-points may change the gradient by up to a quarter, or by 0.04 × 10²¹ V/m² where it is small."]}, "run_times": {"this_property": ["r²SCAN+rVV10 single point with electric field gradients, 2 runs (11 atoms, spin-polarised): 19 s (500 k-points) and 22 s (7×7×7 k-mesh) on 16 vCPUs (Intel Xeon)."]}}